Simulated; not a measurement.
{"formula": "DyFe2Ge2", "space_group": "I4/mmm", "property": "surface energy and work function", "of": {"face": "(1 0 1)", "terminations": ["Dy, with Fe at 0.92 Å beneath it as cut", "Fe, with Ge at 0.50 Å beneath it as cut"]}, "method": {"name": "r²SCAN on a slab", "program": "our DFT code", "known_error": "In our r²SCAN tests on four faces of Fe and Ni, work functions were 0.25 to 1.0 eV too low, and Fe's mean surface energy matched measurement; other magnets' are untested."}, "notes": ["The slab was started in the crystal's magnetic order, and no other was tried at the face.", "The surface stress is rough: in our test on one face of a metal, it went from 0.8 to 1.9 N/m with the mesh and the thickness.", "The moments are sizes, for each element's outermost atoms, however deep those lie. Each is within a sphere whose radius is about 0.4 of its atom's shortest bond, so a change in that bond at the face changes the value by that alone.", "The cut breaks 17.7 Dy–Fe (3.35 Å), 17.7 Dy–Ge (3.03 Å), 8.9 Fe–Fe (2.76 Å) and 8.9 Fe–Ge (2.45 Å) bonds per nm², for the two new faces together.", "The slab's two sides differ, so its energy and stress are their means, and any pair of numbers is in the order of the terminations.", "The slab is bare and stoichiometric. A learned potential (PET-OMat) chose its cut and starting positions, from which r²SCAN relaxed it, with its middle held. A reconstruction may have been missed, and no other thickness was tried.", "The remaining notes are on the crystal's structure and ground state.", "Dy is calculated as trivalent, with its 4f electrons held in the core, so their moment and levels are left out. Its PAW file is pslibrary's, regenerated with an added f projector that was set by agreement with VASP.", "r²SCAN can give a metal moments that are too large, or that the real one lacks, and can choose the wrong order."], "values": {"mean_surface_energy_J_per_m2": 1.67, "work_function_eV": [2.66, 4.45], "mean_tensile_surface_stress_averaged_over_directions_N_per_m": -0.2, "outer_atoms_move_out_from_slab_middle_A": [{"Dy": -0.25}, {"Fe": -0.47}], "moment_within_spheres_of_topmost_atoms_μB": [{"Fe": 2.64}, {"Fe": 2.66}], "their_moment_within_spheres_in_the_crystal_μB": [{"Fe": 2.76}, {"Fe": 2.76}]}, "structure": {"cell": {"a": 3.91, "c": 10.864}, "sites": [["Dy", "2a", 0, 0, 0], ["Fe", "4d", 0, 0.5, 0.25], ["Ge", "4e", 0, 0, 0.386]], "relaxed_in": "r²SCAN", "starting_structure": "a measured one from the Crystallography Open Database", "slab": {"atoms": 15, "thickness_A": 11.0, "surface_cell": {"a": 3.91, "b": 6.09, "gamma": 108.7}}}, "ground_state": {"method": "r²SCAN", "program": "our DFT code", "energy_above_hull_meV_per_atom": 0, "magnetic_order_without_4f_moments": "ferromagnetic"}, "notes_on_the_results": {"notes": ["Another cut of this face gives 1.67 J/m²."]}, "run_times": {"this_property": ["The learned potential PET-OMat, first guess at the structure, which DFT may not use (5 atoms): 9 s on 4 vCPUs (Intel Xeon).", "The learned potential PET-OMat, screening and relaxations of candidate slabs, 3 runs (at most 96 atoms): from 24 s (1 face) to 2.4 min (12 faces) on 16 vCPUs, summing to 3.4 min.", "Our DFT code, r²SCAN relaxation in a fixed cell, 5 runs (spin-polarised, cell with vacuum, 5 steps): from 14 s (10 atoms, 100 k-points) to 4.3 min (15 atoms, 60 k-points) on 16 vCPUs, summing to 10 min.", "Our DFT code, r²SCAN single point, 7 runs (spin-polarised): from 28 s (5 atoms, 3,528 k-points) to 5.2 min (15 atoms, 196 k-points, cell with vacuum) on 16 vCPUs, summing to 13 min.", "Our DFT code, r²SCAN single point, 3 runs (spin-polarised): from 75 s (5 atoms, 2,352 k-points) to 2.6 min (5 atoms, 2,450 k-points) on 4 vCPUs (Intel Xeon), summing to 5.4 min.", "Together these used 7.5 vCPU-hours.", "These runs were for 5 cuts of its faces together."]}}